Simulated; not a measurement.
{"material": "monolayer ZrSe₂ on Ru(10-11)", "family": "contacts to monolayer semiconductors", "design": {"channel": "ZrSe2", "contact": "Ru", "face": "(10-11)"}, "system": "monolayer ZrSe₂ on Ru(10-11)", "channel": "ZrSe₂", "contact": "Ru", "contact_structure": "hcp", "contact_face": "(10-11)", "method": "One unstrained sheet on a slab of the contact, relaxed in r²SCAN+rVV10 by our DFT code, with 0.1 eV of Gaussian smearing, from a structure that the learned potential PET-MAD had chosen and relaxed. The free sheet's HSE06 band edges, with spin–orbit shifts from r²SCAN in VASP, are placed by the electrostatic potential at the sheet's innermost atoms. The values are the cells' weighted mean.", "check_against_measurements": {"summary": "Against published spectra of 18 monolayers on clean conductors (such as those of Bruix et al.), hole barriers were 0.20 eV off (root mean square, and 0.64 at worst), and the change from one channel to another 0.13 eV off, while three monolayer transistors' electron barriers (Xing et al. and Liu et al.) were 0.16 to 0.63 eV under the calculated ones. The change from one contact to another is much less sure: in those spectra it was 0.23 eV off, no better than predicting no change (0.20), and in devices, mostly of thicker flakes that were calculated as one sheet, it was 0.34 eV off against 0.42, a gain that rests on one laboratory's series, with only 5 of 14 large calculated changes measured at half their size or more. One more measured contact gave no result, as its relaxation didn't settle. A later comparison, with one spectrum each of MoSSe, WSSe, PtTe₂, phosphorene, arsenene and PbI₂ (such as that of Sakano et al.), was worse: their hole barriers were 0.38 eV off (0.73 for phosphorene), and a change of channel 0.41 eV, against 0.73 for predicting none. Beyond those, only the dichalcogenides of Mo and W, PtSe₂, InSe and GaSe were compared. The other properties, the metallic compounds and most of the other contacts weren't.", "properties": {"electron barrier": {"bar": "missed, with an error of 0.23 eV in a change of contact in spectra, against 0.20 for predicting no change, though it met the bar in devices and, over all the spectra, for a change of channel", "least_change_taken_as_resolved": "0.45 eV"}, "hole barrier": {"bar": "missed, with an error of 0.23 eV in a change of contact in spectra, against 0.20 for predicting no change, though it met the bar in devices and, over all the spectra, for a change of channel", "least_change_taken_as_resolved": "0.45 eV"}}, "failed": {"a barrier's change between two contacts, against spectra": "an error in a change of 0.23 eV, against a bar of 0.40 and 0.20 for predicting no change, though it beat that against devices"}}, "limits": "This is an ideal, clean and static contact to an undoped sheet, unlike a metal that is evaporated straight onto one. The free sheet's edges are moved rigidly, which leaves out the contact's screening of the gap and the mixing of their states. Barriers read from transistors can be far lower. Only pure Fe, Co and Ni have spin, and no charge density wave is looked for, though a contact's free top layer can relax into one. The sheet can shift one thin slab's work function by up to about 0.3 eV.", "caution": "Some of these results are doubtful; see the notes after them.", "definitions": "The electron barrier is the sheet's conduction edge less the Fermi level, and the hole barrier the Fermi level less its valence edge. The spacing is between the two facing planes of atoms. The work of separation parts the two without letting either relax.", "free_sheet": {"structure": "1T", "lattice_A": [3.792, 3.792], "ionisation_energy_eV": 6.015, "electron_affinity_eV": 4.972}, "values": {"electron_barrier_eV": 0.444, "hole_barrier_eV": 0.598, "work_function_of_slab_underside_eV": 5.01, "vacuum_level_change_on_adding_sheet_eV": 0.023, "rigid_work_of_separation_J_per_m2": 1.885, "spacing_between_outer_planes_A": 2.021}, "cells": [{"contact_thickness": "10 planes", "contact_strains": [0.04, -0.0012], "area_A2": 149.46, "weight": 0.5, "values": {"electron_barrier_eV": 0.446, "hole_barrier_eV": 0.597, "work_function_of_slab_underside_eV": 5.019, "vacuum_level_change_on_adding_sheet_eV": 0.012, "rigid_work_of_separation_J_per_m2": 1.89, "spacing_between_outer_planes_A": 2.022}, "largest_force_eV_per_A": 0.039, "structure_from_learned_potential": {"cell_A": [[0.0, 6.568, 0.0], [-22.754, 0.0, 0.0], [0.0, 0.0, 27.786]], "symbols": ["Zr", "Se", "Se", "Zr", "Se", "Se", "Zr", "Se", "Se", "Zr", "Se", "Se", "Zr", "Se", "Se", "Zr", "Se", "Se", "Zr", "Se", "Se", "Zr", "Se", "Se", "Zr", "Se", "Se", "Zr", "Se", "Se", "Zr", "Se", "Se", "Zr", "Se", "Se", "Ru", "Ru", "Ru", "Ru", "Ru", "Ru", "Ru", "Ru", "Ru", "Ru", "Ru", "Ru", "Ru", "Ru", "Ru", "Ru", "Ru", "Ru", "Ru", "Ru", "Ru", "Ru", "Ru", "Ru", "Ru", "Ru", "Ru", "Ru", "Ru", "Ru", "Ru", "Ru", "Ru", "Ru", "Ru", "Ru", "Ru", "Ru", "Ru", "Ru", "Ru", "Ru", "Ru", "Ru", "Ru", "Ru", "Ru", "Ru", "Ru", "Ru", "Ru", "Ru", "Ru", "Ru", "Ru", "Ru", "Ru", "Ru", "Ru", "Ru", "Ru", "Ru", "Ru", "Ru", "Ru", "Ru", "Ru", "Ru", "Ru", "Ru", "Ru", "Ru", "Ru", "Ru", "Ru", "Ru", "Ru", "Ru", "Ru", "Ru", "Ru", "Ru", "Ru", "Ru", "Ru", "Ru", "Ru", "Ru", "Ru", "Ru", "Ru", "Ru", "Ru", "Ru", "Ru", "Ru", "Ru", "Ru", "Ru", "Ru", "Ru", "Ru", "Ru", "Ru", "Ru", "Ru", "Ru", "Ru", "Ru", "Ru"], "positions_A": [[-32.863, 4.391, 19.004], [-33.006, 6.622, 20.543], [-30.911, 5.6, 17.644], [-34.633, 7.782, 18.777], [-34.732, 9.832, 20.548], [-32.716, 8.875, 17.18], [-29.136, 4.412, 19.228], [-29.213, 6.613, 20.786], [-27.399, 5.555, 17.499], [-31.061, 7.8, 19.197], [-31.077, 9.943, 20.752], [-29.186, 8.861, 17.514], [-25.488, 4.326, 18.931], [-25.397, 6.476, 20.621], [-23.564, 5.413, 17.371], [-27.36, 7.675, 19.202], [-27.206, 9.872, 20.712], [-25.602, 8.594, 17.339], [-21.723, 4.322, 19.059], [-21.422, 6.697, 20.104], [-19.884, 5.136, 17.04], [-23.7, 7.6, 18.978], [-23.534, 9.79, 20.561], [-22.105, 8.941, 17.199], [-17.514, 4.552, 18.228], [-17.864, 6.614, 19.873], [-15.276, 5.733, 17.279], [-19.792, 7.709, 18.029], [-19.491, 9.787, 19.818], [-17.46, 8.628, 17.167], [-13.728, 4.484, 19.056], [-13.788, 6.698, 20.533], [-11.837, 5.493, 17.231], [-15.626, 7.764, 19.042], [-15.907, 10.074, 20.272], [-13.915, 8.996, 17.255], [-20.637, 1.705, 15.343], [-14.451, 0.541, 15.309], [-18.556, 3.536, 15.447], [-12.342, 2.314, 15.303], [-16.559, 5.289, 15.313], [-6.184, 1.152, 15.285], [-10.279, 4.134, 15.374], [0.036, -0.039, 15.286], [-4.09, 2.939, 15.297], [-8.219, 5.91, 15.268], [-2.05, 4.732, 15.309], [-18.992, 6.244, 15.022], [-12.769, 5.004, 14.966], [-16.912, 1.419, 14.919], [-10.693, 0.204, 14.985], [-14.834, 3.194, 14.968], [-4.51, 5.599, 15.026], [-8.648, 1.996, 14.986], [-21.045, 4.411, 14.944], [-2.433, 0.831, 14.992], [-6.562, 3.797, 15.005], [-0.36, 2.621, 14.951], [-21.001, 6.565, 13.361], [-14.795, 5.371, 13.361], [-18.932, 1.788, 13.361], [-12.727, 0.594, 13.361], [-16.864, 3.579, 13.361], [-6.521, 5.968, 13.361], [-10.658, 2.385, 13.361], [-0.315, 4.774, 13.361], [-4.452, 1.191, 13.361], [-8.59, 4.176, 13.361], [-2.384, 2.982, 13.361], [-19.33, 4.474, 13.016], [-13.124, 3.28, 13.016], [-17.261, 6.266, 13.016], [-11.055, 5.072, 13.016], [-15.192, 1.489, 13.016], [-4.85, 3.877, 13.016], [-8.987, 0.294, 13.016], [-21.398, 2.683, 13.016], [-2.781, 5.669, 13.016], [-6.918, 2.086, 13.016], [-0.713, 0.892, 13.016], [-21.316, 4.77, 11.304], [-15.111, 3.576, 11.304], [-19.248, 6.562, 11.304], [-13.042, 5.367, 11.304], [-17.179, 1.784, 11.304], [-6.836, 4.173, 11.304], [-10.974, 0.59, 11.304], [-0.631, 2.979, 11.304], [-4.768, 5.964, 11.304], [-8.905, 2.382, 11.304], [-2.699, 1.187, 11.304], [-19.645, 2.68, 10.971], [-13.439, 1.485, 10.971], [-17.576, 4.471, 10.971], [-11.371, 3.277, 10.971], [-15.508, 6.262, 10.971], [-5.165, 2.082, 10.971], [-9.302, 5.068, 10.971], [-21.714, 0.888, 10.971], [-3.097, 3.874, 10.971], [-7.234, 0.291, 10.971], [-1.028, 5.665, 10.971], [-21.632, 2.975, 9.241], [-15.426, 1.781, 9.241], [-19.563, 4.767, 9.241], [-13.358, 3.572, 9.241], [-17.495, 6.558, 9.241], [-7.152, 2.378, 9.241], [-11.289, 5.364, 9.241], [-0.946, 1.184, 9.241], [-5.083, 4.17, 9.241], [-9.22, 0.587, 9.241], [-3.015, 5.961, 9.241], [-19.96, 0.885, 8.934], [-13.755, 6.259, 8.934], [-17.892, 2.676, 8.934], [-11.686, 1.482, 8.934], [-15.823, 4.467, 8.934], [-5.481, 0.288, 8.934], [-9.618, 3.273, 8.934], [-22.029, 5.662, 8.934], [-3.412, 2.079, 8.934], [-7.549, 5.065, 8.934], [-1.344, 3.87, 8.934], [-21.947, 1.18, 7.282], [-15.742, 6.554, 7.282], [-19.879, 2.972, 7.282], [-13.673, 1.777, 7.282], [-17.81, 4.763, 7.282], [-7.467, 0.583, 7.282], [-11.604, 3.569, 7.282], [-1.262, 5.957, 7.282], [-5.399, 2.375, 7.282], [-9.536, 5.36, 7.282], [-3.33, 4.166, 7.282], [-20.276, 5.658, 7.0], [-14.07, 4.464, 7.0], [-18.207, 0.881, 7.0], [-12.002, 6.255, 7.0], [-16.139, 2.673, 7.0], [-5.796, 5.061, 7.0], [-9.933, 1.478, 7.0], [-22.344, 3.867, 7.0], [-3.728, 0.284, 7.0], [-7.865, 3.27, 7.0], [-1.659, 2.075, 7.0]]}, "structure_after_dft": {"cell_A": [[0.0, 6.568, 0.0], [-22.754, 0.0, 0.0], [0.0, 0.0, 27.786]], "symbols": ["Zr", "Se", "Se", "Zr", "Se", "Se", "Zr", "Se", "Se", "Zr", "Se", "Se", "Zr", "Se", "Se", "Zr", "Se", "Se", "Zr", "Se", "Se", "Zr", "Se", "Se", "Zr", "Se", "Se", "Zr", "Se", "Se", "Zr", "Se", "Se", "Zr", "Se", "Se", "Ru", "Ru", "Ru", "Ru", "Ru", "Ru", "Ru", "Ru", "Ru", "Ru", "Ru", "Ru", "Ru", "Ru", "Ru", "Ru", "Ru", "Ru", "Ru", "Ru", "Ru", "Ru", "Ru", "Ru", "Ru", "Ru", "Ru", "Ru", "Ru", "Ru", "Ru", "Ru", "Ru", "Ru", "Ru", "Ru", "Ru", "Ru", "Ru", "Ru", "Ru", "Ru", "Ru", "Ru", "Ru", "Ru", "Ru", "Ru", "Ru", "Ru", "Ru", "Ru", "Ru", "Ru", "Ru", "Ru", "Ru", "Ru", "Ru", "Ru", "Ru", "Ru", "Ru", "Ru", "Ru", "Ru", "Ru", "Ru", "Ru", "Ru", "Ru", "Ru", "Ru", "Ru", "Ru", "Ru", "Ru", "Ru", "Ru", "Ru", "Ru", "Ru", "Ru", "Ru", "Ru", "Ru", "Ru", "Ru", "Ru", "Ru", "Ru", "Ru", "Ru", "Ru", "Ru", "Ru", "Ru", "Ru", "Ru", "Ru", "Ru", "Ru", "Ru", "Ru", "Ru", "Ru", "Ru", "Ru", "Ru", "Ru"], "positions_A": [[-32.894, 4.425, 18.982], [-33.076, 6.656, 20.509], [-30.959, 5.608, 17.602], [-34.673, 7.814, 18.7], [-34.801, 9.86, 20.496], [-32.752, 8.897, 17.179], [-29.218, 4.45, 19.229], [-29.264, 6.644, 20.747], [-27.468, 5.587, 17.474], [-31.118, 7.789, 19.153], [-31.135, 9.942, 20.721], [-29.236, 8.92, 17.466], [-25.556, 4.348, 18.865], [-25.497, 6.495, 20.597], [-23.628, 5.499, 17.39], [-27.421, 7.722, 19.166], [-27.272, 9.909, 20.662], [-25.603, 8.61, 17.353], [-21.725, 4.395, 19.07], [-21.483, 6.767, 20.148], [-20.016, 5.268, 17.056], [-23.731, 7.639, 19.057], [-23.596, 9.877, 20.529], [-22.13, 8.981, 17.233], [-17.661, 4.62, 18.154], [-17.977, 6.641, 19.924], [-15.403, 5.826, 17.337], [-19.809, 7.766, 18.09], [-19.535, 9.857, 19.868], [-17.508, 8.7, 17.147], [-13.801, 4.577, 19.09], [-13.873, 6.807, 20.475], [-11.932, 5.512, 17.26], [-15.828, 7.85, 19.115], [-16.005, 10.186, 20.241], [-13.997, 9.044, 17.254], [-20.665, 1.735, 15.347], [-14.454, 0.56, 15.277], [-18.572, 3.562, 15.362], [-12.374, 2.333, 15.285], [-16.568, 5.302, 15.279], [-6.203, 1.168, 15.263], [-10.297, 4.156, 15.332], [0.017, -0.034, 15.248], [-4.091, 2.961, 15.274], [-8.242, 5.929, 15.23], [-2.056, 4.731, 15.297], [-18.999, 6.253, 15.016], [-12.779, 5.028, 14.963], [-16.92, 1.43, 14.913], [-10.727, 0.237, 14.978], [-14.86, 3.228, 14.962], [-4.539, 5.626, 15.007], [-8.668, 2.024, 14.996], [-21.054, 4.413, 14.951], [-2.466, 0.854, 14.974], [-6.576, 3.814, 14.987], [-0.373, 2.638, 14.952], [-21.001, 6.565, 13.36], [-14.795, 5.371, 13.36], [-18.932, 1.788, 13.36], [-12.727, 0.594, 13.36], [-16.864, 3.579, 13.36], [-6.521, 5.968, 13.36], [-10.658, 2.385, 13.36], [-0.315, 4.774, 13.36], [-4.452, 1.191, 13.36], [-8.59, 4.176, 13.36], [-2.384, 2.982, 13.36], [-19.33, 4.474, 13.0], [-13.124, 3.28, 13.0], [-17.261, 6.266, 13.0], [-11.055, 5.072, 13.0], [-15.192, 1.489, 13.0], [-4.85, 3.877, 13.0], [-8.987, 0.294, 13.0], [-21.398, 2.683, 13.0], [-2.781, 5.669, 13.0], [-6.918, 2.086, 13.0], [-0.713, 0.892, 13.0], [-21.316, 4.77, 11.306], [-15.111, 3.576, 11.306], [-19.248, 6.562, 11.306], [-13.042, 5.367, 11.306], [-17.179, 1.784, 11.306], [-6.836, 4.173, 11.306], [-10.974, 0.59, 11.306], [-0.631, 2.979, 11.306], [-4.768, 5.964, 11.306], [-8.905, 2.382, 11.306], [-2.699, 1.187, 11.306], [-19.645, 2.68, 10.971], [-13.439, 1.485, 10.971], [-17.576, 4.471, 10.971], [-11.371, 3.277, 10.971], [-15.508, 6.262, 10.971], [-5.165, 2.082, 10.971], [-9.302, 5.068, 10.971], [-21.714, 0.888, 10.971], [-3.097, 3.874, 10.971], [-7.234, 0.291, 10.971], [-1.028, 5.665, 10.971], [-21.632, 2.975, 9.259], [-15.426, 1.781, 9.259], [-19.563, 4.767, 9.259], [-13.358, 3.572, 9.259], [-17.495, 6.558, 9.259], [-7.152, 2.378, 9.259], [-11.289, 5.364, 9.259], [-0.946, 1.184, 9.259], [-5.083, 4.17, 9.259], [-9.22, 0.587, 9.259], [-3.015, 5.961, 9.259], [-19.96, 0.885, 8.927], [-13.755, 6.259, 8.927], [-17.892, 2.676, 8.927], [-11.686, 1.482, 8.927], [-15.823, 4.467, 8.927], [-5.481, 0.288, 8.927], [-9.618, 3.273, 8.927], [-22.029, 5.662, 8.927], [-3.412, 2.079, 8.927], [-7.549, 5.065, 8.927], [-1.344, 3.87, 8.927], [-21.947, 1.18, 7.305], [-15.742, 6.554, 7.305], [-19.879, 2.972, 7.305], [-13.673, 1.777, 7.305], [-17.81, 4.763, 7.305], [-7.467, 0.583, 7.305], [-11.604, 3.569, 7.305], [-1.262, 5.957, 7.305], [-5.399, 2.375, 7.305], [-9.536, 5.36, 7.305], [-3.33, 4.166, 7.305], [-20.276, 5.658, 7.029], [-14.07, 4.464, 7.029], [-18.207, 0.881, 7.029], [-12.002, 6.255, 7.029], [-16.139, 2.673, 7.029], [-5.796, 5.061, 7.029], [-9.933, 1.478, 7.029], [-22.344, 3.867, 7.029], [-3.728, 0.284, 7.029], [-7.865, 3.27, 7.029], [-1.659, 2.075, 7.029]]}}, {"contact_thickness": "12 planes", "contact_strains": [0.04, -0.0012], "area_A2": 149.46, "weight": 0.5, "values": {"electron_barrier_eV": 0.443, "hole_barrier_eV": 0.6, "work_function_of_slab_underside_eV": 5.0, "vacuum_level_change_on_adding_sheet_eV": 0.034, "rigid_work_of_separation_J_per_m2": 1.88, "spacing_between_outer_planes_A": 2.02}, "largest_force_eV_per_A": 0.021, "structure_from_learned_potential": {"cell_A": [[0.0, 6.568, 0.0], [-22.754, 0.0, 0.0], [0.0, 0.0, 29.818]], "symbols": ["Zr", "Se", "Se", "Zr", "Se", "Se", "Zr", "Se", "Se", "Zr", "Se", "Se", "Zr", "Se", "Se", "Zr", "Se", "Se", "Zr", "Se", "Se", "Zr", "Se", "Se", "Zr", "Se", "Se", "Zr", "Se", "Se", "Zr", "Se", "Se", "Zr", "Se", "Se", "Ru", "Ru", "Ru", "Ru", "Ru", "Ru", "Ru", "Ru", "Ru", "Ru", "Ru", "Ru", "Ru", "Ru", "Ru", "Ru", "Ru", "Ru", "Ru", "Ru", "Ru", "Ru", "Ru", "Ru", "Ru", "Ru", "Ru", "Ru", "Ru", "Ru", "Ru", "Ru", "Ru", "Ru", "Ru", "Ru", "Ru", "Ru", "Ru", "Ru", "Ru", "Ru", "Ru", "Ru", "Ru", "Ru", "Ru", "Ru", "Ru", "Ru", "Ru", "Ru", "Ru", "Ru", "Ru", "Ru", "Ru", "Ru", "Ru", "Ru", "Ru", "Ru", "Ru", "Ru", "Ru", "Ru", "Ru", "Ru", "Ru", "Ru", "Ru", "Ru", "Ru", "Ru", "Ru", "Ru", "Ru", "Ru", "Ru", "Ru", "Ru", "Ru", "Ru", "Ru", "Ru", "Ru", "Ru", "Ru", "Ru", "Ru", "Ru", "Ru", "Ru", "Ru", "Ru", "Ru", "Ru", "Ru", "Ru", "Ru", "Ru", "Ru", "Ru", "Ru", "Ru", "Ru", "Ru", "Ru", "Ru", "Ru", "Ru", "Ru", "Ru", "Ru", "Ru", "Ru", "Ru", "Ru", "Ru", "Ru", "Ru", "Ru", "Ru", "Ru", "Ru", "Ru", "Ru", "Ru", "Ru", "Ru", "Ru", "Ru"], "positions_A": [[-39.767, 3.494, 21.232], [-39.616, 5.692, 22.744], [-38.007, 4.416, 19.372], [-41.543, 6.802, 21.258], [-41.617, 9.001, 22.818], [-39.805, 7.943, 19.528], [-36.105, 3.42, 21.013], [-35.943, 5.61, 22.596], [-34.513, 4.762, 19.23], [-37.896, 6.714, 20.966], [-37.804, 8.865, 22.654], [-35.976, 7.804, 19.404], [-32.199, 3.534, 20.064], [-31.903, 5.609, 21.853], [-29.865, 4.448, 19.2], [-34.135, 6.711, 21.09], [-33.828, 9.086, 22.136], [-32.295, 7.528, 19.073], [-28.037, 3.585, 21.08], [-28.316, 5.897, 22.302], [-26.319, 4.813, 19.289], [-29.927, 6.941, 20.259], [-30.273, 9.002, 21.908], [-27.689, 8.124, 19.312], [-24.284, 3.602, 20.812], [-24.388, 5.654, 22.581], [-22.364, 4.696, 19.218], [-26.135, 6.873, 21.084], [-26.195, 9.086, 22.565], [-24.244, 7.882, 19.262], [-20.712, 3.621, 21.231], [-20.728, 5.764, 22.785], [-18.837, 4.682, 19.545], [-22.516, 6.781, 21.04], [-22.657, 9.011, 22.58], [-20.567, 7.991, 19.676], [-20.63, 1.728, 17.298], [-14.461, 0.551, 17.339], [-18.595, 3.539, 17.316], [-12.374, 2.348, 17.315], [-16.501, 5.326, 17.327], [-6.215, 1.108, 17.344], [-10.294, 4.092, 17.373], [0.062, -0.048, 17.402], [-4.108, 2.928, 17.338], [-8.213, 5.925, 17.479], [-2.001, 4.703, 17.33], [-18.973, 6.186, 17.035], [-12.771, 5.009, 16.982], [-16.921, 1.419, 17.055], [-10.702, 0.231, 16.976], [-14.844, 3.22, 17.021], [-4.492, 5.584, 16.999], [-8.649, 2.064, 17.05], [-21.06, 4.385, 17.017], [-2.427, 0.824, 16.997], [-6.57, 3.808, 16.949], [-0.351, 2.593, 17.016], [-21.001, 6.565, 15.393], [-14.795, 5.371, 15.393], [-18.932, 1.788, 15.393], [-12.727, 0.594, 15.393], [-16.864, 3.579, 15.393], [-6.521, 5.968, 15.393], [-10.658, 2.385, 15.393], [-0.315, 4.774, 15.393], [-4.452, 1.191, 15.393], [-8.59, 4.176, 15.393], [-2.384, 2.982, 15.393], [-19.33, 4.474, 15.05], [-13.124, 3.28, 15.05], [-17.261, 6.266, 15.05], [-11.055, 5.072, 15.05], [-15.192, 1.489, 15.05], [-4.85, 3.877, 15.05], [-8.987, 0.294, 15.05], [-21.398, 2.683, 15.05], [-2.781, 5.669, 15.05], [-6.918, 2.086, 15.05], [-0.713, 0.892, 15.05], [-21.316, 4.77, 13.327], [-15.111, 3.576, 13.327], [-19.248, 6.562, 13.327], [-13.042, 5.367, 13.327], [-17.179, 1.784, 13.327], [-6.836, 4.173, 13.327], [-10.974, 0.59, 13.327], [-0.631, 2.979, 13.327], [-4.768, 5.964, 13.327], [-8.905, 2.382, 13.327], [-2.699, 1.187, 13.327], [-19.645, 2.68, 12.988], [-13.439, 1.485, 12.988], [-17.576, 4.471, 12.988], [-11.371, 3.277, 12.988], [-15.508, 6.262, 12.988], [-5.165, 2.082, 12.988], [-9.302, 5.068, 12.988], [-21.714, 0.888, 12.988], [-3.097, 3.874, 12.988], [-7.234, 0.291, 12.988], [-1.028, 5.665, 12.988], [-21.632, 2.975, 11.319], [-15.426, 1.781, 11.319], [-19.563, 4.767, 11.319], [-13.358, 3.572, 11.319], [-17.495, 6.558, 11.319], [-7.152, 2.378, 11.319], [-11.289, 5.364, 11.319], [-0.946, 1.184, 11.319], [-5.083, 4.17, 11.319], [-9.22, 0.587, 11.319], [-3.015, 5.961, 11.319], [-19.96, 0.885, 10.976], [-13.755, 6.259, 10.976], [-17.892, 2.676, 10.976], [-11.686, 1.482, 10.976], [-15.823, 4.467, 10.976], [-5.481, 0.288, 10.976], [-9.618, 3.273, 10.976], [-22.029, 5.662, 10.976], [-3.412, 2.079, 10.976], [-7.549, 5.065, 10.976], [-1.344, 3.87, 10.976], [-21.947, 1.18, 9.237], [-15.742, 6.554, 9.237], [-19.879, 2.972, 9.237], [-13.673, 1.777, 9.237], [-17.81, 4.763, 9.237], [-7.467, 0.583, 9.237], [-11.604, 3.569, 9.237], [-1.262, 5.957, 9.237], [-5.399, 2.375, 9.237], [-9.536, 5.36, 9.237], [-3.33, 4.166, 9.237], [-20.276, 5.658, 8.933], [-14.07, 4.464, 8.933], [-18.207, 0.881, 8.933], [-12.002, 6.255, 8.933], [-16.139, 2.673, 8.933], [-5.796, 5.061, 8.933], [-9.933, 1.478, 8.933], [-22.344, 3.867, 8.933], [-3.728, 0.284, 8.933], [-7.865, 3.27, 8.933], [-1.659, 2.075, 8.933], [-22.263, 5.954, 7.283], [-16.057, 4.76, 7.283], [-20.194, 1.177, 7.283], [-13.988, 6.551, 7.283], [-18.126, 2.968, 7.283], [-7.783, 5.357, 7.283], [-11.92, 1.774, 7.283], [-1.577, 4.162, 7.283], [-5.714, 0.58, 7.283], [-9.851, 3.565, 7.283], [-3.646, 2.371, 7.283], [-20.591, 3.863, 7.0], [-14.386, 2.669, 7.0], [-18.523, 5.655, 7.0], [-12.317, 4.46, 7.0], [-16.454, 0.878, 7.0], [-6.112, 3.266, 7.0], [-10.249, 6.252, 7.0], [-22.66, 2.072, 7.0], [-4.043, 5.058, 7.0], [-8.18, 1.475, 7.0], [-1.975, 0.28, 7.0]]}, "structure_after_dft": {"cell_A": [[0.0, 6.568, 0.0], [-22.754, 0.0, 0.0], [0.0, 0.0, 29.818]], "symbols": ["Zr", "Se", "Se", "Zr", "Se", "Se", "Zr", "Se", "Se", "Zr", "Se", "Se", "Zr", "Se", "Se", "Zr", "Se", "Se", "Zr", "Se", "Se", "Zr", "Se", "Se", "Zr", "Se", "Se", "Zr", "Se", "Se", "Zr", "Se", "Se", "Zr", "Se", "Se", "Ru", "Ru", "Ru", "Ru", "Ru", "Ru", "Ru", "Ru", "Ru", "Ru", "Ru", "Ru", "Ru", "Ru", "Ru", "Ru", "Ru", "Ru", "Ru", "Ru", "Ru", "Ru", "Ru", "Ru", "Ru", "Ru", "Ru", "Ru", "Ru", "Ru", "Ru", "Ru", "Ru", "Ru", "Ru", "Ru", "Ru", "Ru", "Ru", "Ru", "Ru", "Ru", "Ru", "Ru", "Ru", "Ru", "Ru", "Ru", "Ru", "Ru", "Ru", "Ru", "Ru", "Ru", "Ru", "Ru", "Ru", "Ru", "Ru", "Ru", "Ru", "Ru", "Ru", "Ru", "Ru", "Ru", "Ru", "Ru", "Ru", "Ru", "Ru", "Ru", "Ru", "Ru", "Ru", "Ru", "Ru", "Ru", "Ru", "Ru", "Ru", "Ru", "Ru", "Ru", "Ru", "Ru", "Ru", "Ru", "Ru", "Ru", "Ru", "Ru", "Ru", "Ru", "Ru", "Ru", "Ru", "Ru", "Ru", "Ru", "Ru", "Ru", "Ru", "Ru", "Ru", "Ru", "Ru", "Ru", "Ru", "Ru", "Ru", "Ru", "Ru", "Ru", "Ru", "Ru", "Ru", "Ru", "Ru", "Ru", "Ru", "Ru", "Ru", "Ru", "Ru", "Ru", "Ru", "Ru", "Ru", "Ru", "Ru", "Ru"], "positions_A": [[-39.807, 3.543, 21.189], [-39.668, 5.721, 22.701], [-37.997, 4.446, 19.386], [-41.607, 6.838, 21.261], [-41.648, 9.027, 22.777], [-39.849, 7.966, 19.505], [-36.121, 3.446, 21.067], [-35.983, 5.676, 22.566], [-34.519, 4.789, 19.255], [-37.942, 6.748, 20.928], [-37.884, 8.892, 22.636], [-36.032, 7.868, 19.413], [-32.202, 3.582, 20.13], [-31.929, 5.674, 21.889], [-29.903, 4.517, 19.179], [-34.131, 6.765, 21.089], [-33.872, 9.138, 22.166], [-32.398, 7.644, 19.074], [-28.206, 3.665, 21.138], [-28.396, 5.997, 22.274], [-26.387, 4.862, 19.285], [-30.038, 7.009, 20.186], [-30.364, 9.027, 21.951], [-27.79, 8.208, 19.356], [-24.307, 3.635, 20.737], [-24.439, 5.682, 22.523], [-22.384, 4.707, 19.217], [-26.198, 6.958, 21.109], [-26.263, 9.185, 22.505], [-24.311, 7.902, 19.276], [-20.75, 3.601, 21.191], [-20.77, 5.759, 22.751], [-18.876, 4.737, 19.495], [-22.53, 6.809, 21.007], [-22.714, 9.038, 22.541], [-20.592, 7.994, 19.631], [-20.649, 1.744, 17.26], [-14.464, 0.547, 17.322], [-18.607, 3.552, 17.296], [-12.391, 2.352, 17.282], [-16.502, 5.344, 17.298], [-6.219, 1.119, 17.315], [-10.316, 4.119, 17.366], [0.05, -0.029, 17.364], [-4.106, 2.947, 17.302], [-8.23, 5.945, 17.391], [-2.03, 4.721, 17.311], [-18.986, 6.197, 17.011], [-12.783, 5.02, 16.976], [-16.948, 1.437, 17.033], [-10.71, 0.232, 16.975], [-14.877, 3.239, 16.998], [-4.517, 5.611, 16.987], [-8.655, 2.066, 17.032], [-21.079, 4.405, 17.019], [-2.435, 0.841, 16.987], [-6.578, 3.816, 16.939], [-0.384, 2.621, 17.006], [-21.001, 6.565, 15.379], [-14.795, 5.371, 15.379], [-18.932, 1.788, 15.379], [-12.727, 0.594, 15.379], [-16.864, 3.579, 15.379], [-6.521, 5.968, 15.379], [-10.658, 2.385, 15.379], [-0.315, 4.774, 15.379], [-4.452, 1.191, 15.379], [-8.59, 4.176, 15.379], [-2.384, 2.982, 15.379], [-19.33, 4.474, 15.037], [-13.124, 3.28, 15.037], [-17.261, 6.266, 15.037], [-11.055, 5.072, 15.037], [-15.192, 1.489, 15.037], [-4.85, 3.877, 15.037], [-8.987, 0.294, 15.037], [-21.398, 2.683, 15.037], [-2.781, 5.669, 15.037], [-6.918, 2.086, 15.037], [-0.713, 0.892, 15.037], [-21.316, 4.77, 13.326], [-15.111, 3.576, 13.326], [-19.248, 6.562, 13.326], [-13.042, 5.367, 13.326], [-17.179, 1.784, 13.326], [-6.836, 4.173, 13.326], [-10.974, 0.59, 13.326], [-0.631, 2.979, 13.326], [-4.768, 5.964, 13.326], [-8.905, 2.382, 13.326], [-2.699, 1.187, 13.326], [-19.645, 2.68, 12.986], [-13.439, 1.485, 12.986], [-17.576, 4.471, 12.986], [-11.371, 3.277, 12.986], [-15.508, 6.262, 12.986], [-5.165, 2.082, 12.986], [-9.302, 5.068, 12.986], [-21.714, 0.888, 12.986], [-3.097, 3.874, 12.986], [-7.234, 0.291, 12.986], [-1.028, 5.665, 12.986], [-21.632, 2.975, 11.323], [-15.426, 1.781, 11.323], [-19.563, 4.767, 11.323], [-13.358, 3.572, 11.323], [-17.495, 6.558, 11.323], [-7.152, 2.378, 11.323], [-11.289, 5.364, 11.323], [-0.946, 1.184, 11.323], [-5.083, 4.17, 11.323], [-9.22, 0.587, 11.323], [-3.015, 5.961, 11.323], [-19.96, 0.885, 10.982], [-13.755, 6.259, 10.982], [-17.892, 2.676, 10.982], [-11.686, 1.482, 10.982], [-15.823, 4.467, 10.982], [-5.481, 0.288, 10.982], [-9.618, 3.273, 10.982], [-22.029, 5.662, 10.982], [-3.412, 2.079, 10.982], [-7.549, 5.065, 10.982], [-1.344, 3.87, 10.982], [-21.947, 1.18, 9.258], [-15.742, 6.554, 9.258], [-19.879, 2.972, 9.258], [-13.673, 1.777, 9.258], [-17.81, 4.763, 9.258], [-7.467, 0.583, 9.258], [-11.604, 3.569, 9.258], [-1.262, 5.957, 9.258], [-5.399, 2.375, 9.258], [-9.536, 5.36, 9.258], [-3.33, 4.166, 9.258], [-20.276, 5.658, 8.935], [-14.07, 4.464, 8.935], [-18.207, 0.881, 8.935], [-12.002, 6.255, 8.935], [-16.139, 2.673, 8.935], [-5.796, 5.061, 8.935], [-9.933, 1.478, 8.935], [-22.344, 3.867, 8.935], [-3.728, 0.284, 8.935], [-7.865, 3.27, 8.935], [-1.659, 2.075, 8.935], [-22.263, 5.954, 7.31], [-16.057, 4.76, 7.31], [-20.194, 1.177, 7.31], [-13.988, 6.551, 7.31], [-18.126, 2.968, 7.31], [-7.783, 5.357, 7.31], [-11.92, 1.774, 7.31], [-1.577, 4.162, 7.31], [-5.714, 0.58, 7.31], [-9.851, 3.565, 7.31], [-3.646, 2.371, 7.31], [-20.591, 3.863, 7.032], [-14.386, 2.669, 7.032], [-18.523, 5.655, 7.032], [-12.317, 4.46, 7.032], [-16.454, 0.878, 7.032], [-6.112, 3.266, 7.032], [-10.249, 6.252, 7.032], [-22.66, 2.072, 7.032], [-4.043, 5.058, 7.032], [-8.18, 1.475, 7.032], [-1.975, 0.28, 7.032]]}}], "notes_on_the_results": {"notes": ["in the first cell, the atoms of the sheet's lowest plane lie from 1.77 to 2.31 Å over the contact's top plane, and the barriers are means over places that differ by up to 0.32 eV", "in the second cell, the atoms of the sheet's lowest plane lie from 1.76 to 2.31 Å over the contact's top plane, and the barriers are means over places that differ by up to 0.32 eV", "the sheet is chemically bound, by over 1 J/m², so mixed states may lie in its gap, and the barriers only say where the free sheet's edges would lie"]}, "run_times": ["starting structure from the learned potential PET-MAD, 2 runs (146 to 168 atoms): 203 to 209 s each on 16 vCPUs (AMD EPYC).", "r²SCAN+rVV10 relaxation in our DFT code, 2 runs (146 to 168 atoms): 1,424 to 1,503 s each on 60 vCPUs (AMD EPYC).", "r²SCAN+rVV10 single point in our DFT code, 2 runs (146 to 168 atoms): 286 to 1,100 s each on 60 vCPUs (AMD EPYC, Intel Xeon).", "r²SCAN+rVV10 single points on the whole and its two parts in our DFT code, 2 runs (146 to 168 atoms): 285 to 460 s each on 60 vCPUs (AMD EPYC)."]}